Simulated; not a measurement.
{"formula": "Sc2In2N", "space_group": "R-3m", "property": "electron–phonon coupling and superconductivity", "method": {"name": "Harmonic phonons and their coupling to the electrons by linear response in r²SCAN, without spin–orbit coupling, and then the isotropic Eliashberg equations, with an assumed μ* of 0.13, the conventional value (arXiv:cond-mat/9604124), which we take at the phonons' root mean square energy", "program": "dft", "known_error": "In our tests on 39 superconductors it gave 0.3 to 5.5 times the measured transition temperature, and typically 1.3 times, on 20 its λ was typically 1.5 times the value inferred from experiment, and a few metals that hardly superconduct, or don't, got transitions of up to 12 K."}, "notes": ["The mesh of phonons stands for a supercell 13 Å wide. The electrons' smearing of 0.4 eV, with which the phonons were calculated, can hide a weak charge-density wave. For the sums over the Fermi surface, the phonons and their coupling were interpolated onto a much denser mesh.", "Spin fluctuations are left out, and if they are strong here they would lower the transition, or remove it.", "Our own script gets the gap at 0 K, which is Δ and not 2Δ, from the isotropic transition by Mitrović's fit, the coherence length from that gap, and the penetration depth from λ and the plasma energy, as means over directions for a crystal without defects."], "caution": "Some of these results are doubtful; see the notes after them.", "values": {"electron_phonon_coupling_lambda": 0.47, "lambda_by_the_element_that_moves": {"Sc": 0.16, "In": 0.24, "N": 0.07}, "three_lowest_branches_share_of_lambda_percent": 33, "most_strongly_coupled_share_of_the_zone_that_gives_half_of_lambda_percent": 44, "superconducting_temperature_K": 0.8, "superconducting_temperature_at_other_mu_star_K": {"0.10": 1.5, "0.16": 0.37}, "superconducting_temperature_anisotropic_K": 1.2, "superconducting_temperature_by_mcmillans_formula_K": 1.0, "superconducting_temperature_by_allen_and_dynes_formula_K": 1.1, "superconducting_gap_meV": 0.12, "gap_spread_percent": 98, "london_penetration_depth_nm": 47, "coherence_length_nm": 670, "sommerfeld_coefficient_with_phonon_enhancement_mJ_per_K2_per_mol_of_formula_units": 9.8, "states_of_both_spins_at_fermi_level_per_eV_per_atom": 0.57, "plasma_energy_eV": 5.0, "root_mean_square_fermi_speed_1e6_m_per_s": 0.57, "coupling_weighted_logarithmic_mean_phonon_energy_meV": 17, "coupling_weighted_root_mean_square_phonon_energy_meV": 28, "lambda_times_mean_square_phonon_energy_meV2": 370, "phonon_energy_below_which_half_of_lambda_lies_meV": 17, "highest_phonon_energy_meV": 59}, "structure": {"cell": {"a": 3.291, "c": 30.354}, "sites": [["Sc", "6c", 0, 0, 0.2945], ["In", "6c", 0, 0, 0.4537], ["N", "3a", 0, 0, 0]], "relaxed_in": "r²SCAN", "starting_structure": "a calculated one from the Alexandria database"}, "ground_state": {"method": "r²SCAN", "program": "dft", "energy_above_hull_meV_per_atom": 105, "magnetic_order": "none"}, "notes_on_the_results": {"notes": ["The anisotropic transition temperature is from equations that let the gap vary over the Fermi surface, and follow the density of states away from the Fermi level. At a quarter of that temperature, the middle 90% of the states at the Fermi level have gaps of 0.11 to 0.26 meV, a spread of 98% of their mean.", "With an eighth of the points on the mesh for the Fermi surface, λ comes out within 1%, and the transition within 0.1 K. The full mesh's density of states is within 3% of the converged one. The phonons' own mesh wasn't refined. At q = (0, 0, 1.5) and q = (0.5, 0, 0.5) in the reciprocal axes of the cell that is given, where a distortion would double the primitive cell, the phonons are merely interpolated, so an instability there could be missed.", "The remaining notes are on the crystal's structure and ground state.", "The crystal's relaxation began in space group C2/m with 5 atoms in the primitive cell, and ended within 0.03 Å of the higher symmetry of space group R-3m."]}, "run_times": {"this_property": ["r²SCAN single point, 2 runs (5 atoms): 3 s (98 k-points) and 10 s (1,024 k-points) on 4 vCPUs.", "r²SCAN relaxation (5 atoms, 432 k-points, 3 steps): 10 s on 4 vCPUs (Intel Xeon 6975P-C).", "r²SCAN DFPT electron–phonon coupling with its ground state, Boltzmann resistivity and Eliashberg equations (5 atoms, 432 k-points, 16-point q-mesh, 8,192-point fine k- and q-mesh): 15 min on 16 vCPUs (AMD EPYC).", "Together these used 4.0 vCPU-hours."]}}